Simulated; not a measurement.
{"formula": "La12Ni6Si", "space_group": "Im-3", "property": "plasma frequency and Fermi velocity", "method": {"name": "r²SCAN", "program": "The DFT code and BoltzTraP2 26.3.1", "known_error": "In our tests on 28 metals, its plasma frequencies missed the measured ones by 13% in the median and were mostly too high, most of all in the magnets Fe and FeSn, at 1.7 and 2.6 times the measured."}, "notes": ["BoltzTraP2 interpolated the bands from 433 irreducible k-points. The sums over the Fermi surface are at 300 K, without spin–orbit coupling. The plasma frequency is Drude's, unscreened. All electrons are taken to have one mean free path λ, which isn't calculated. Correlations that make electrons heavier are left out."], "values": {"plasma_frequency_eV": 1.98, "rms_fermi_velocity_1e5_m_per_s": 2.0, "resistivity_times_mean_free_path_1e-16_ohm_m2": 27.5}, "structure": {"cell": {"a": 10.133}, "sites": [["La", "24g", 0, 0.1785, 0.3086], ["Ni", "12e", 0.1271, 0, 0.5], ["Si", "2a", 0, 0, 0]], "relaxed_in": "r²SCAN", "starting_structure": "a calculated one from the Alexandria database"}, "ground_state": {"method": "r²SCAN", "program": "dft", "energy_above_hull_meV_per_atom": 36, "magnetic_order": "none"}, "notes_on_the_results": {"notes": ["On their own k-mesh, these sums have 1.03 states per eV and atom at the Fermi level."]}, "run_times": {"this_property": ["r²SCAN single point with band energies, 9 runs (19 atoms, 5×5×5 k-mesh): from 13 s (bands at 18 k-points) to 1.9 min (bands at 433 k-points) on 16 vCPUs, summing to 8.0 min.", "BoltzTraP2, band interpolation and Boltzmann transport, 5 runs (19 atoms, 13 bands): from 2 s (35 irreducible k-points) to 7 s (433 irreducible k-points) on 4 vCPUs (AMD EPYC), summing to 19 s.", "Together these used 2.1 vCPU-hours."]}}